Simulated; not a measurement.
{"title": "HF replacing OH on (*O)₃Ti(OH), with H₂O as the proton's relay, on α-cristobalite SiO₂(101) with 4.9 single silanols per nm²", "sort": "exchange of an end group", "process": "chemical etching, by neutral molecules or atoms in a vacuum, with no ions, light or solvent", "equation": "(*O)₃Ti(OH) + HF(g) + H₂O(g) → (*O)₃TiF + H₂O(g) + H₂O(g)", "notation": "A star marks an atom that is bound to the rest of the solid, a dot a dangling bond, and (g) one molecule or atom in the gas.", "surface": "α-cristobalite SiO₂(101) with 4.9 single silanols per nm². Ti took the place of the reacting Si atom.", "molecules": ["HF, hydrogen fluoride", "H₂O, water"], "series": [{"series": "A molecule breaks one of a surface atom's bonds (the etchant: HF; the surface: α-cristobalite SiO₂(101) with 4.9 single silanols per nm²; the site: 1; the bond: to OH; the atom's end groups: (OH); the atom's bonds to the solid: 3; the reacting element: Ti)", "what_changes": "the proton's relay", "here": "H₂O"}, {"series": "A molecule breaks one of a surface atom's bonds (the etchant: HF; the proton's relay: H₂O; the surface: α-cristobalite SiO₂(101) with 4.9 single silanols per nm²; the site: 1; the bond: to OH; the atom's end groups: (OH); the atom's bonds to the solid: 3)", "what_changes": "the reacting element", "here": "Ti"}], "method": {"slab": "The slab was cut from the bulk crystal, with two sheets of tetrahedra. Its lowest layers are held at the bulk's places, and their cut bonds are capped with H. Its top was annealed with the learned potential PET-MAD-S 1.6, and r²SCAN+rVV10 then chose among several forms. For this record DFT relaxed all but the 40 held atoms of the slab's 112 (TiSi₃₁H₁₆O₆₄), in a periodic cell of 12.86 by 12.86 Å at 99° (1.63 nm²) that is 25 Å high. The cell's sides and the held atoms' places were set beforehand, with our DFT code, another plane-wave PAW code.", "dft": "Plane-wave PAW DFT in VASP 6.6.1, with a cutoff of 500 eV, the Γ point alone, Gaussian smearing of 0.01 eV and a dipole correction. Each gas is one molecule in a box, at the same cutoff. The PAW datasets are VASP's F_GW_new, H_GW, O_GW_new, Si and Ti_sv_GW, whose projectors are applied in real space on slabs. Structures were converged on r²SCAN+rVV10's own forces, to 0.03 eV/Å unless a doubt says otherwise, by our optimiser, in which a learned potential only chooses the next point. Each energy is then a single point from a fresh start, with its total moment held at a whole number. Where a closed shell on a slab had orbitals that polarise easily, or a narrow gap, a start with opposed moments was tried too, and a triplet if that won, if the gap was narrow or, in r²SCAN+rVV10, if one atom had filled and empty levels close together. A molecule with a small gap was tried at other total moments. Other methods began from r²SCAN+rVV10's moments, and on a slab kept an open shell's total. The lowest state is given, and that search can miss a lower one. The values in HSE06-D3(BJ), rev-vdW-DF2 and RPBE are such single points on r²SCAN+rVV10's structures, and not those methods' own minima or saddles. RPBE has no dispersion term, so can put a state that dispersion binds, as it does a large adsorbed molecule, far too high. Short launches in RPBE start each run, seed its spins, and print the charges of r²SCAN+rVV10's orbitals, which they then hold still. Their energies and forces, of which VASP can warn, aren't used. HSE06's exact exchange is on VASP's coarser grid (PRECFOCK = Fast), which by an estimate puts about 1% of such cases off by 0.02 to 0.05 eV, or over 10% of a small value.", "search": "Paths were searched with the potential PET-MAD (PET-MAD-S 1.6, learned from r²SCAN without spin), with D3(BJ) added. From 1 choice of reacting atoms it relaxed 187 poses with the bonds half made, tried to climb from 17 of them to saddles, and drove the bonds from 16 other starts, and found 26 paths, repeats included. 5 of the lowest paths were then tried in DFT. The record gives one that runs downhill from the gas if there is one, and otherwise the lowest, preferring those without side reactions. Each saddle has a negative curvature in DFT, and was followed down on both sides. A lower path, or another reaction altogether, may exist. Any barrier between the gas and the path's start wasn't searched for in DFT. Beside those counts, a second search from 32 new starts, with another learned potential, offered DFT two further paths. The lowest product was also sought by a second search, from new starts. Adsorbed forms were then sought again, by 234 relaxations on PET-MAD, this time also keeping those in which a proton passes to a base. DFT relaxed none of the new forms.", "clusters": "A value “on a cluster” is the slab's in HSE06-D3(BJ), plus the named method's less HSE06-D3(BJ)'s on H7FO5Ti, which is cut from each structure around the reacting atoms, with H on its 3 cut bonds. A gas is its own cluster. Those runs are PySCF's, all-electron and scalar-relativistic (X2C), with density fitting and no counterpoise correction. The functionals are in x2c-TZVPPall with added diffuse functions, and the VV10 and rVV10 terms are evaluated on densities that were converged without them. CCSD(T) is on restricted Hartree–Fock orbitals in x2c-TZVPPall, with a frozen core, and without the empty natural orbitals that MP2 and HSE06 hardly fill. MP2 adds those orbitals and the step to x2c-QZVPPall with diffuse functions, without extrapolating. Whatever the cluster leaves out, such as most of a molecule's binding by dispersion, stays the hybrid's. As a test of the cut, the change from r²SCAN+rVV10 to HSE06-D3(BJ) in the reaction energy differs by 0.04 eV between cluster and slab, or 9% of that value. In six steps of deposition, ωB97M-V's values on a cluster lay a mean 0.07 eV (6%) from its values on the whole slab in our DFT code, mostly binding more, and 0.19 eV (25%) for one adsorption.", "zero_point_terms": "They are harmonic, from the vibrations of 11 atoms at and around the reacting bonds, with all the others held. DFT's are from central differences of 0.03 Å, which soften the turning of an X–H, so that a free H₂'s or HF's reads up to about 200i cm⁻¹. "}, "known_errors": ["Where 17 saddles from the same search were set against experiments, mostly for small molecules on silicon and metals, r²SCAN+rVV10's energy from the gas was off by 0.38 eV on average (70% of their mean size), and too low in 16. Against seven measured activation energies of eliminations from silanes, halodisilanes and germanes in the gas, r²SCAN+rVV10 with zero-point terms was off by 0.18 eV on average (8%), and missed our mark on the changes between like reactions (0.28 eV off, or about 100% of their mean size). On those molecules ωB97M-V (7%) and CCSD(T) (5%) met our marks. The highest step of one atom's removal didn't predict the measured activation energies of eight whole etches of Si and SiO₂, and missed our mark. Three of those, all by halogens or their atoms, had a stage for which no path to a stable product was found, and the other five were off by 0.8 eV on average (about 80%). These checks, and any counts of repeated searches, are from calculations in our DFT code, another code. The quickest 26 of 28 steps that were searched afresh in both codes had the same sort of outcome, though in one a search found only a part of the path. Their r²SCAN+rVV10 barriers and other energies differed by a mean 0.018 eV (under 2%), and by at most 0.05 eV but for two reaction energies (0.13 and 0.28 eV), whose searches probably found different products. The other 2 weren't compared.", "In a random 44 steps with a whole barrier, a harder search from another seed moved that by a mean 0.04 eV (3%), and lowered no highest saddle by over 0.05 eV, but in two it found only a barrier 0.3 or 0.5 eV (5 or 48%) higher. Of eight with a partial or stray path, it lowered one by 1.05 eV (75% of those barriers' mean). Of 11 with no barrier, it gave a saddle in one. ", "Energies are electronic ones, extrapolated to no smearing, with no zero-point, thermal or entropy terms and no spin–orbit coupling. They hold for this slab and coverage, and the slab's size wasn't varied for this case.", "A lower adsorbed form may still lie nearby. "], "doubts": ["Some of these results are doubtful; see the notes after them."], "reacting_bonds": {"mechanism_searched": "The reacting Ti atom gains F, and the O atom from which it parts gains H. The proton goes by way of H₂O, which takes it and gives up one of its own.", "site_and_mechanism": "by a relay", "bonds_to_form": ["Ti81–F113", "O115–H114", "O105–H116"], "bonds_to_break": ["F113–H114", "O115–H116", "Ti81–O105"]}, "outcome": "One saddle was found on the path. The step's largest rise is from the path's end to the products apart.", "values": [{"quantity": "barrier, for a later part of the step", "definition": "The energy of the saddle less that of the path's start.", "eV": {"r²SCAN+rVV10": 0.13, "CCSD(T) on a cluster": 0.12, "HSE06-D3(BJ)": 0.07, "rev-vdW-DF2": 0.08, "RPBE": -0.07, "ωB97M-V on a cluster": 0.11}, "agreement": "The slab's 3 methods with dispersion span 0.06 eV, or 46% of r²SCAN+rVV10's value. RPBE, without dispersion, has the opposite sign to r²SCAN+rVV10.", "zero_point_term_to_add_eV": {"r²SCAN+rVV10": -0.03}}, {"quantity": "saddle's energy from the gas, for a later part of the step", "definition": "The energy of the saddle less that of the reactants apart. It's negative where the saddle lies below the gas's level.", "eV": {"r²SCAN+rVV10": -1.67, "CCSD(T) on a cluster": -1.49, "HSE06-D3(BJ)": -1.51, "rev-vdW-DF2": -1.49, "RPBE": -0.89, "ωB97M-V on a cluster": -1.54}, "agreement": "The slab's 3 methods with dispersion agree on the sign, and span 0.18 eV, or 11% of r²SCAN+rVV10's value. RPBE, without dispersion, has the same sign as r²SCAN+rVV10.", "zero_point_term_to_add_eV": {"r²SCAN+rVV10": 0.24}}, {"quantity": "reverse barrier, for a part of the step", "definition": "The energy of the saddle less that of the path's end.", "eV": {"r²SCAN+rVV10": 0.14, "CCSD(T) on a cluster": 0.18, "HSE06-D3(BJ)": 0.19, "rev-vdW-DF2": 0.19, "RPBE": 0.34, "ωB97M-V on a cluster": 0.17}, "agreement": "The slab's 3 methods with dispersion span 0.05 eV, or 36% of r²SCAN+rVV10's value.", "zero_point_term_to_add_eV": {"r²SCAN+rVV10": 0.0}}, {"quantity": "largest rise", "definition": "Each method's own largest rise from one state to a later one, between the reactants and the products, among the states that it calculated. In r²SCAN+rVV10 it's from the path's end to the products apart.", "eV": {"r²SCAN+rVV10": 1.41, "CCSD(T) on a cluster": 1.3, "HSE06-D3(BJ)": 1.31, "rev-vdW-DF2": 1.29, "RPBE": 0.65, "ωB97M-V on a cluster": 1.3}, "agreement": "The slab's 3 methods with dispersion span 0.12 eV, or 9% of r²SCAN+rVV10's value.", "zero_point_term_to_add_eV": {"r²SCAN+rVV10": -0.21}}, {"quantity": "adsorption energy", "definition": "The energy of the adsorbed complex less that of the reactants apart. It's negative where the gas binds, before it reacts. Only places near the reacting sites were searched.", "eV": {"r²SCAN+rVV10": -1.56, "CCSD(T) on a cluster": -1.35, "HSE06-D3(BJ)": -1.37, "rev-vdW-DF2": -1.39, "RPBE": -0.66, "ωB97M-V on a cluster": -1.37}, "agreement": "The slab's 3 methods with dispersion agree on the sign, and span 0.19 eV, or 12% of r²SCAN+rVV10's value. RPBE, without dispersion, has the same sign as r²SCAN+rVV10.", "zero_point_term_to_add_eV": {"r²SCAN+rVV10": 0.18}}, {"quantity": "reaction energy", "definition": "The energy of the products apart less that of the reactants apart. It's negative where the step releases energy. The surface after was relaxed from this path's end, and may not be in its lowest form.", "eV": {"r²SCAN+rVV10": -0.4, "CCSD(T) on a cluster": -0.36, "HSE06-D3(BJ)": -0.4, "rev-vdW-DF2": -0.39, "RPBE": -0.58, "ωB97M-V on a cluster": -0.41}, "agreement": "The slab's 3 methods with dispersion agree on the sign, and span 0.01 eV, or 3% of r²SCAN+rVV10's value. RPBE, without dispersion, has the same sign as r²SCAN+rVV10.", "zero_point_term_to_add_eV": {"r²SCAN+rVV10": 0.02}}, {"quantity": "reaction energy before anything leaves", "definition": "The energy of the path's end less that of the reactants apart.", "eV": {"r²SCAN+rVV10": -1.81, "CCSD(T) on a cluster": -1.67, "HSE06-D3(BJ)": -1.71, "rev-vdW-DF2": -1.68, "RPBE": -1.23, "ωB97M-V on a cluster": -1.71}, "agreement": "The slab's 3 methods with dispersion agree on the sign, and span 0.13 eV, or 7% of r²SCAN+rVV10's value. RPBE, without dispersion, has the same sign as r²SCAN+rVV10.", "zero_point_term_to_add_eV": {"r²SCAN+rVV10": 0.24}}, {"quantity": "desorption energy of what leaves", "definition": "The energy of the products apart less that of the path's end. It includes the surface's relaxation afterwards, and no barrier to it was searched for.", "eV": {"r²SCAN+rVV10": 1.41, "CCSD(T) on a cluster": 1.3, "HSE06-D3(BJ)": 1.31, "rev-vdW-DF2": 1.29, "RPBE": 0.65, "ωB97M-V on a cluster": 1.3}, "agreement": "The slab's 3 methods with dispersion agree on the sign, and span 0.12 eV, or 9% of r²SCAN+rVV10's value. RPBE, without dispersion, has the same sign as r²SCAN+rVV10.", "zero_point_term_to_add_eV": {"r²SCAN+rVV10": -0.21}}], "notes": ["A separate search over sites and conformers found no product of this equation alone that lies more than 0.05 eV below this path's.", "No rate is given, since the barrier or the vibrations that were calculated don't support one."], "states": {"about": "All of these are r²SCAN+rVV10's, unless a key names another method. An atom's number is its place in the cell, and a bonded neighbour is any atom within about 1.3 times the sum of the covalent radii, which at a saddle can be a mere contact. Energies count from the surface before the step, with any arriving gas far away. An imaginary wavenumber is from DFT's curvature along a direction that the optimiser's model gave, so its size is roughly a lower limit. Stiff vibrations are the harmonic ones above 1300 cm⁻¹, of the atoms around the reacting bonds alone. A slab's gap and edges are those of the whole thin slab at its k-points, surface states and underside included, so they aren't the material's own. Where a molecule has no bound empty level, its LUMO is a state of its box. The dipole is the whole cell's, and is positive where its positive end is on top. Bader's charges are from VASP's smooth valence density, in basins that critic2 found, and in tests lay up to 0.23 e from those of our DFT code (about 6% of Si's, and 10% of H's). ", "in_order": [{"state": "the surface before the step", "is": "a minimum", "lengths_Å": {"Ti81–O105": 1.82}, "stiff_vibrations_per_cm": [3653], "bonded_neighbours_Å": {"Ti81": "O57 1.79, O78 1.81, O105 1.82, O85 1.82", "O105": "H109 0.97, Ti81 1.82"}, "bader_charges_e": {"Ti81": 2.29, "O105": -1.24}, "gap_eV": {"r²SCAN+rVV10": 4.99, "HSE06-D3(BJ)": 6.4}, "band_edges_from_the_vacuum_eV": {"r²SCAN+rVV10": {"highest_filled": -8.31, "lowest_empty": -3.31}, "HSE06-D3(BJ)": {"highest_filled": -9.17, "lowest_empty": -2.77}}, "dipole_e_Å": -0.1}, {"state": "the first arriving gas", "is": "a molecule of HF", "lengths_Å": {"F113–H114": 0.92}, "stiff_vibrations_per_cm": [4055], "bonded_neighbours_Å": {"F113": "H114 0.92", "H114": "F113 0.92"}, "bader_charges_e": {"F113": -0.77, "H114": 0.77}, "homo_lumo_gap_eV": {"r²SCAN+rVV10": 9.72, "HSE06-D3(BJ)": 10.73}}, {"state": "the second arriving gas", "is": "a molecule of H₂O", "lengths_Å": {"O115–H116": 0.96}, "stiff_vibrations_per_cm": [1629, 3778, 3882], "bonded_neighbours_Å": {"O115": "H116 0.96, H117 0.96", "H116": "O115 0.96"}, "bader_charges_e": {"O115": -1.25, "H116": 0.62}, "homo_lumo_gap_eV": {"r²SCAN+rVV10": 7.19, "HSE06-D3(BJ)": 7.95}}, {"state": "the adsorbed complex", "is": "a minimum off the path, the lowest that was found with the gas whole, which may lie at another site", "energy_eV": -1.56, "lengths_Å": {"O115–H114": 2.46, "F113–H114": 1.09, "O115–H116": 0.97, "O115–Ti81": 2.22, "H114–O105": 1.26}, "stiff_vibrations_per_cm": [1416, 1565, 1691, 3424, 3461, 3774], "bonded_neighbours_Å": {"Ti81": "O78 1.80, O85 1.81, O57 1.82, O105 1.93, O115 2.22", "O105": "H109 0.98, H114 1.26, Ti81 1.93", "F113": "H114 1.09", "H114": "F113 1.09, O105 1.26", "O115": "H116 0.97, H117 0.98, Ti81 2.22", "H116": "O115 0.97"}, "bader_charges_e": {"Ti81": 2.35, "O105": -1.3, "F113": -0.78, "H114": 0.71, "O115": -1.3, "H116": 0.66, "sum over the atoms from the gas": -0.02}, "gap_eV": {"r²SCAN+rVV10": 4.65, "HSE06-D3(BJ)": 6.07}, "dipole_e_Å": -0.14, "other_bonds_since_the_reactants": "Ti81–O115 and O105–H114 formed"}, {"state": "the path's start", "is": "a minimum", "energy_eV": -1.8, "lengths_Å": {"Ti81–F113": 1.84, "O115–H114": 0.97, "O105–H116": 0.97, "F113–H114": 1.97, "O115–H116": 2.67, "Ti81–O105": 2.33}, "stiff_vibrations_per_cm": [1641, 1668, 3260, 3534, 3694, 3734], "bonded_neighbours_Å": {"Ti81": "O85 1.79, O57 1.80, O78 1.82, O105 2.33, F113 1.84", "O105": "H116 0.97, H109 0.99, Ti81 2.33", "F113": "Ti81 1.84", "H114": "O115 0.97", "O115": "H114 0.97, H117 0.98", "H116": "O105 0.97"}, "bader_charges_e": {"Ti81": 2.35, "O105": -1.34, "F113": -0.7, "H114": 0.68, "O115": -1.32, "H116": 0.67, "sum over the atoms from the gas": -0.01}, "gap_eV": {"r²SCAN+rVV10": 4.68, "HSE06-D3(BJ)": 6.07}, "dipole_e_Å": -0.07}, {"state": "the saddle", "is": "a saddle", "energy_eV": -1.67, "lengths_Å": {"Ti81–F113": 1.81, "O115–H114": 0.97, "O105–H116": 0.96, "F113–H114": 1.97, "O115–H116": 2.79, "Ti81–O105": 3.15}, "angles_deg": {"H114–F113–Ti81": 122, "O105–Ti81–F113": 56, "F113–H114–O115": 153, "H116–O115–H114": 62, "O115–H116–O105": 117, "Ti81–O105–H116": 86}, "stiff_vibrations_per_cm": [1650, 1662, 3479, 3549, 3725, 3816], "bonded_neighbours_Å": {"Ti81": "O85 1.78, O57 1.79, O78 1.81, F113 1.81", "O105": "H116 0.96, H109 0.98", "F113": "Ti81 1.81", "H114": "O115 0.97", "O115": "H114 0.97, H117 0.98", "H116": "O105 0.96"}, "bader_charges_e": {"Ti81": 2.33, "O105": -1.33, "F113": -0.68, "H114": 0.68, "O115": -1.32, "H116": 0.67}, "gap_eV": {"r²SCAN+rVV10": 4.58, "HSE06-D3(BJ)": 6.03}, "dipole_e_Å": -0.13}, {"state": "the path's end", "is": "a minimum", "energy_eV": -1.81, "lengths_Å": {"Ti81–F113": 1.8, "O115–H114": 0.97, "O105–H116": 0.96, "F113–H114": 2.02, "O115–H116": 3.01, "Ti81–O105": 4.2}, "stiff_vibrations_per_cm": [1646, 1669, 3547, 3558, 3758, 3807], "bonded_neighbours_Å": {"Ti81": "O85 1.78, O57 1.79, O78 1.79, F113 1.80", "O105": "H116 0.96, H109 0.98", "F113": "Ti81 1.80", "H114": "O115 0.97", "O115": "H114 0.97, H117 0.97", "H116": "O105 0.96"}, "bader_charges_e": {"Ti81": 2.32, "O105": -1.27, "F113": -0.67, "H114": 0.67, "O115": -1.31, "H116": 0.63}, "gap_eV": {"r²SCAN+rVV10": 4.51, "HSE06-D3(BJ)": 6.0}, "dipole_e_Å": -0.19}, {"state": "the surface after the step", "is": "a minimum", "lengths_Å": {"Ti81–F113": 1.76}, "bonded_neighbours_Å": {"Ti81": "F113 1.76, O85 1.79, O57 1.80, O78 1.80", "F113": "Ti81 1.76"}, "bader_charges_e": {"Ti81": 2.33, "F113": -0.63}, "gap_eV": {"r²SCAN+rVV10": 4.96, "HSE06-D3(BJ)": 6.38}, "band_edges_from_the_vacuum_eV": {"r²SCAN+rVV10": {"highest_filled": -8.26, "lowest_empty": -3.3}, "HSE06-D3(BJ)": {"highest_filled": -9.16, "lowest_empty": -2.78}}, "dipole_e_Å": -0.08}, {"state": "the first leaving gas", "is": "a molecule of H₂O", "lengths_Å": {"O105–H116": 0.96}, "stiff_vibrations_per_cm": [1629, 3779, 3882], "bonded_neighbours_Å": {"O105": "H109 0.96, H116 0.96", "H116": "O105 0.96"}, "bader_charges_e": {"O105": -1.21, "H116": 0.6}, "homo_lumo_gap_eV": {"r²SCAN+rVV10": 7.2, "HSE06-D3(BJ)": 7.95}}, {"state": "the second leaving gas", "is": "a molecule of H₂O", "lengths_Å": {"O115–H114": 0.96}, "stiff_vibrations_per_cm": [1631, 3781, 3884], "bonded_neighbours_Å": {"H114": "O115 0.96", "O115": "H117 0.96, H114 0.96"}, "bader_charges_e": {"H114": 0.62, "O115": -1.23}, "homo_lumo_gap_eV": {"r²SCAN+rVV10": 7.2, "HSE06-D3(BJ)": 7.96}}]}, "structures": {"about": "Positions in Å of the reacting groups and the atoms that hold them, with the vacuum along +z. The minima and saddles are r²SCAN+rVV10's. The slab is periodic in its plane, so two bonded atoms may be printed a cell apart.", "the path's start": "O57 5.28 10.90 11.84; O78 3.55 13.00 12.55; Ti81 5.05 12.14 13.13; O85 6.34 13.34 12.79; O105 3.72 10.57 14.21; H109 3.85 9.63 13.91; F113 5.63 11.96 14.87; H114 6.44 10.21 15.31; O115 6.41 9.25 15.43; H116 4.13 10.61 15.08; H117 7.30 8.93 15.20", "the saddle": "O57 5.28 10.93 11.85; O78 3.54 13.03 12.53; Ti81 5.08 12.24 13.05; O85 6.39 13.41 12.83; O105 3.32 10.21 14.70; H109 3.61 9.33 14.38; F113 5.40 11.81 14.78; H114 6.37 10.17 15.28; O115 6.41 9.22 15.46; H116 3.89 10.42 15.44; H117 7.31 8.94 15.22", "the path's end": "O57 5.24 10.97 11.75; O78 3.55 13.14 12.47; Ti81 5.04 12.27 12.96; O85 6.42 13.39 12.87; O105 2.80 9.63 15.33; H109 3.29 9.01 14.77; F113 4.97 11.59 14.62; H114 6.22 10.15 15.29; O115 6.33 9.21 15.48; H116 3.48 10.10 15.82; H117 7.25 8.99 15.21"}, "notes_on_the_results": {"doubts": ["At the path's start F113–H114 and O115–H116 parted already. No saddle was located for that, and one may lie higher.", "One of the potential's lowest adsorbed complexes reacted as DFT relaxed it, by this step or another, so there may be a way with no barrier."]}, "run_times": ["search for the step's paths with the learned potential PET-MAD and D3(BJ) (117 atoms): 6,867 s on 16 vCPUs (AMD EPYC).", "starts for a second search with the learned potential PET-MAD and D3(BJ) (117 atoms): 413 s on 8 vCPUs (AMD EPYC).", "searches for saddles and their ends with a learned potential, and not DFT (117 atoms): 162 s on one shared H100.", "single points on a second search's paths with the learned potential PET-MAD and D3(BJ) (117 atoms): 242 s on 4 vCPUs (AMD EPYC).", "search for the lowest product with the learned potential PET-MAD and D3(BJ), 2 runs (114 to 117 atoms): 310 to 379 s each on 16 vCPUs (AMD EPYC).", "first guesses at the step's saddles with the learned potential PET-MAD and D3(BJ) (114 atoms): 486 s on 16 vCPUs (AMD EPYC).", "relaxations with a learned potential, and not DFT (111 atoms): 23 s on one shared H100.", "checks of the proposed structures with the learned potential PET-MAD and D3(BJ) (114 atoms): 64 s on 8 vCPUs (AMD EPYC).", "search for adsorbed complexes with the learned potential PET-MAD and D3(BJ), 2 runs (117 atoms): 1,015 to 1,060 s each on 16 vCPUs (AMD EPYC).", "single points of a molecule or a capped cluster in HSE06-D3(BJ), ωB97M-V, r²SCAN+rVV10, in a triple-zeta basis, in PySCF, 10 runs (2 to 14 atoms): 10 to 121 s each on 8 vCPUs (AMD EPYC, Intel Xeon).", "CCSD(T) of a molecule or a capped cluster in a triple-zeta basis, with MP2 in a quadruple-zeta one, in PySCF, 6 runs (2 to 9 atoms): 6 to 108 s each on 8 vCPUs (AMD EPYC, Intel Xeon).", "CCSD(T) of a molecule or a capped cluster in a triple-zeta basis, with MP2 in a quadruple-zeta one, in PySCF, 4 runs (14 atoms): 331 to 496 s each on 16 vCPUs (AMD EPYC, Intel Xeon)."]}